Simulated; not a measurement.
{"material": "amorphous Ge₅₄Nb₄₆ oxide", "family": "optical oxide films and glasses", "design": {"base": "Ge", "second": "Nb", "second_percent": 46, "third": null, "third_percent": 0, "fourth": null, "fourth_percent": 0}, "nominal_atomic_percent": {"Ge": 16.72, "Nb": 14.24, "O": 69.04}, "method": "One cell of this glass, which learned potentials quenched from the melt and DFT then relaxed. One cell's values scatter about the glass's. Springs kept the hot anions from pairing. So fast a quench leaves more disorder than a real glass has, and the composition may really crystallise or unmix. VASP then calculated the cells in r²SCAN+rVV10 at one k-point, without spin. A cell counts as relaxed if no force is over 0.15 eV/Å. A learned potential proposes how the ions follow a strain or a field, and directions in which it slides are pinned. That can leave one cell's modulus a fifth too high. The moduli are Voigt's averages, an upper bound. Neighbours are counted within 1.32 times the cation's usual distance to its three nearest anions, and their means are over the cations. The mean bond length averages each kind of bond's median. The formation energy is from the elements' crystals and molecules, whose runs had their own cutoff and k-meshes, with no correction. The electrons' responses are plain r²SCAN's. The spectrum is of independent electrons on a finer mesh, with the empty bands raised by HSE06's shift. Tauc's line is fitted where α is 30,000 to 200,000 per cm, and no gap is given where it ends well below the cells' lowest transitions. The index is at 633 nm, from ε∞ in a finite field, with that spectrum's dispersion.", "check_against_measurements": {"summary": "Against measurements on dense films and bulk glasses of oxides and oxynitrides, this method's mean error, and its root-mean-square error in a change, were: density 1% low and 5% (45 cases); Young's modulus 18% low and 21% (29 cases); index 1% high and 3% (34 cases); dielectric constant κ 3% low and 37% (76 cases); Tauc gap 13% low and 23% (31 cases, and 1 with no value). Over amorphous materials of all sorts, they were 1% high and 2% for 50 bond lengths, and 1% high and 13% for 53 coordination numbers. No formation energy or thermal conductivity was compared.", "properties": {"density": {"bar": "met", "least_change_taken_as_resolved": "12%"}, "Young's modulus": {"bar": "missed, with an error in a change of 21% (23% among films), against a bar of 11% and 64% for predicting no change", "least_change_taken_as_resolved": "26%"}, "refractive index": {"bar": "missed, with an error in a change of 4.1% among films, against a bar of 3.5% and 19% for predicting no change", "least_change_taken_as_resolved": "7%"}, "dielectric constant κ": {"bar": "missed, with an error in a change of 37% (45% among films), against a bar of 15% and 90% for predicting no change", "least_change_taken_as_resolved": "57%"}, "Tauc gap": {"bar": "missed, with an error in a change of 23%, against a bar of 9% and 39% for predicting no change", "least_change_taken_as_resolved": "26%"}, "mean bond length": {"bar": "missed, with an error in a change of 2.7% among films, against a bar of 2% and 22% for predicting no change", "least_change_taken_as_resolved": "4%"}, "mean coordination number": {"bar": "missed, with an error in a change of 13% (15% among films), against a bar of 10% and 69% for predicting no change", "least_change_taken_as_resolved": "17%"}}}, "atoms_in_the_cell": {"Ge": 17, "Nb": 14, "O": 69}, "density_g_per_cm3": 3.913, "youngs_modulus_gpa": 46.791, "mean_coordination": 4.484, "mean_bond_length_angstrom": 1.834, "formation_energy_ev_per_atom": -2.259, "static_dielectric_constant": 11.426, "refractive_index": 1.874, "tauc_gap_ev": 4.542, "bulk_modulus_gpa": 27.413, "shear_modulus_gpa": 19.248, "electronic_dielectric_constant": 3.381, "hse06_gap_between_levels_at_gamma_ev": 4.33, "failures": [], "structure_from_the_learned_potential": {"cubic_cell_side_angstrom": 11.684, "positions_angstrom": {"Ge": [[10.314, 10.911, 6.237], [7.197, 0.834, 0.729], [0.734, 6.448, 5.51], [10.103, 1.553, 8.318], [0.497, 9.414, 1.299], [0.437, 3.727, 7.126], [7.293, 8.097, 3.06], [9.46, 6.377, 4.213], [0.891, 5.465, 9.828], [1.829, 7.043, 2.733], [2.912, 4.86, 0.345], [4.763, 0.525, 2.599], [9.079, 4.304, 7.972], [7.11, 6.366, 6.372], [4.092, 10.933, 7.439], [2.709, 9.925, 3.265], [1.465, 9.552, 6.168]], "Nb": [[10.984, 8.309, 10.201], [4.692, 6.315, 8.204], [4.242, 0.378, 10.675], [7.042, 9.987, 5.985], [5.919, 9.048, 0.214], [3.986, 2.713, 7.758], [6.203, 1.914, 5.181], [7.588, 8.599, 8.792], [6.166, 5.687, 1.155], [8.643, 3.424, 2.681], [10.305, 11.623, 11.387], [11.683, 1.796, 4.123], [9.641, 5.426, 11.376], [1.792, 1.493, 0.97]], "O": [[6.708, 8.99, 4.419], [5.169, 9.912, 6.531], [4.022, 1.872, 9.461], [4.418, 4.448, 8.489], [5.368, 6.326, 6.402], [6.837, 0.208, 5.6], [0.751, 8.712, 11.401], [10.42, 4.542, 6.934], [2.09, 3.306, 0.613], [2.457, 10.32, 7.371], [10.221, 2.256, 3.125], [9.7, 4.822, 3.507], [7.628, 2.724, 4.289], [2.33, 2.971, 7.172], [7.514, 8.023, 6.82], [7.146, 9.29, 10.53], [3.26, 7.247, 8.264], [7.83, 6.087, 4.845], [1.439, 1.499, 2.891], [2.548, 5.465, 10.434], [11.066, 0.302, 5.06], [3.803, 1.112, 1.287], [1.698, 7.871, 5.855], [10.725, 6.94, 5.256], [4.64, 4.671, 0.559], [8.477, 11.496, 0.108], [9.495, 4.219, 1.017], [5.243, 7.372, 0.205], [4.437, 10.924, 9.18], [6.147, 6.83, 2.662], [8.924, 10.141, 5.548], [7.647, 5.203, 7.551], [1.824, 10.48, 1.826], [3.088, 8.224, 3.109], [7.047, 9.17, 1.691], [0.037, 1.103, 0.508], [10.198, 1.284, 10.046], [0.415, 8.054, 2.402], [11.54, 2.039, 7.502], [2.412, 6.106, 1.423], [7.401, 10.215, 7.94], [4.882, 1.748, 3.866], [5.525, 3.075, 6.433], [4.641, 10.382, 0.108], [7.025, 4.388, 2.223], [10.78, 10.409, 1.195], [6.173, 7.273, 9.004], [4.228, 10.746, 3.365], [0.583, 4.061, 8.919], [11.538, 5.281, 11.26], [4.332, 0.891, 6.892], [0.402, 3.141, 5.241], [1.359, 5.912, 3.948], [10.683, 10.268, 10.167], [8.112, 2.126, 1.387], [9.374, 8.199, 8.97], [1.222, 5.299, 6.678], [9.964, 7.407, 11.436], [8.699, 2.597, 8.053], [6.403, 0.163, 2.139], [6.003, 1.066, 11.176], [2.391, 0.5, 11.086], [11.51, 9.743, 6.725], [9.29, 4.811, 9.673], [8.983, 7.63, 3.051], [0.317, 7.055, 9.227], [1.747, 10.387, 4.64], [9.688, 0.006, 7.646], [7.632, 5.932, 0.076]]}}, "structure_relaxed_by_dft": {"cubic_cell_side_angstrom": 11.559, "positions_angstrom": {"Ge": [[10.172, 10.739, 6.205], [7.187, 0.85, 0.732], [0.752, 6.384, 5.507], [9.924, 1.522, 8.26], [0.529, 9.248, 1.213], [0.474, 3.639, 7.079], [7.193, 7.851, 3.051], [9.389, 6.289, 4.193], [0.889, 5.475, 9.672], [1.897, 6.898, 2.723], [2.921, 4.785, 0.27], [4.714, 0.587, 2.568], [8.978, 4.286, 7.883], [6.931, 6.307, 6.283], [4.078, 10.849, 7.385], [2.702, 9.821, 3.237], [1.466, 9.482, 6.141]], "Nb": [[10.859, 8.29, 9.979], [4.515, 6.339, 8.125], [4.224, 0.398, 10.605], [6.911, 9.86, 5.867], [5.81, 8.898, 0.249], [3.967, 2.735, 7.699], [6.087, 1.912, 5.156], [7.456, 8.555, 8.686], [6.07, 5.52, 1.062], [8.595, 3.34, 2.656], [10.126, 11.496, 11.308], [0.073, 1.711, 4.106], [9.571, 5.465, 11.268], [1.74, 1.476, 0.922]], "O": [[6.564, 8.811, 4.352], [5.035, 9.766, 6.416], [3.997, 1.876, 9.388], [4.254, 4.466, 8.441], [5.19, 6.286, 6.314], [6.737, 0.186, 5.468], [0.799, 8.596, 11.171], [10.338, 4.486, 6.855], [2.015, 3.278, 0.487], [2.405, 10.331, 7.335], [10.187, 2.19, 3.11], [9.587, 4.664, 3.659], [7.512, 2.66, 4.21], [2.296, 2.892, 7.1], [7.372, 7.948, 6.743], [7.049, 9.135, 10.449], [3.126, 7.344, 8.176], [7.683, 6.146, 4.74], [1.507, 1.447, 2.855], [2.532, 5.587, 10.325], [10.956, 0.243, 5.042], [3.795, 1.17, 1.219], [1.734, 7.815, 5.769], [10.617, 6.907, 5.252], [4.644, 4.464, 0.314], [8.305, 11.198, 0.124], [9.44, 4.356, 1.132], [5.106, 7.229, 0.199], [4.46, 10.802, 9.117], [6.042, 6.598, 2.617], [8.811, 9.953, 5.477], [7.541, 5.179, 7.455], [1.828, 10.337, 1.774], [3.114, 8.124, 3.103], [6.917, 8.998, 1.727], [11.532, 1.104, 0.542], [9.945, 1.306, 9.995], [0.469, 7.849, 2.278], [11.399, 1.968, 7.489], [2.702, 5.875, 1.592], [7.219, 10.161, 7.846], [4.741, 1.796, 3.864], [5.497, 3.14, 6.404], [4.597, 10.299, 0.176], [6.945, 4.162, 2.068], [10.662, 10.222, 1.164], [6.015, 7.237, 8.892], [4.217, 10.659, 3.314], [0.601, 3.991, 8.882], [11.463, 5.327, 11.155], [4.389, 0.923, 6.817], [0.444, 3.072, 5.216], [1.334, 5.805, 3.94], [10.605, 10.238, 10.017], [8.353, 2.022, 1.235], [9.264, 8.18, 8.785], [1.261, 5.25, 6.684], [9.839, 7.434, 11.265], [8.538, 2.587, 7.95], [6.396, 0.315, 2.202], [5.975, 1.126, 11.076], [2.34, 0.456, 10.956], [11.386, 9.604, 6.745], [9.217, 4.808, 9.572], [8.915, 7.462, 2.941], [0.286, 7.01, 8.99], [1.733, 10.319, 4.602], [9.489, 11.542, 7.577], [7.54, 5.88, 0.043]]}}, "run_times": ["melt and quench on the learned potential PET-MAD-S 1.6 (with VASP's single points, to correct its pressure), 6 runs (97 to 100 atoms): 5,330 to 10,030 s each on 4 vCPUs (AMD EPYC, Intel Xeon).", "r²SCAN+rVV10 relaxation in VASP, 6 runs (97 to 100 atoms): 824 to 2,080 s each on 16 vCPUs (AMD EPYC, Intel Xeon).", "r²SCAN response to a field in VASP, 4 runs (97 to 100 atoms): 2,115 to 4,668 s each on 16 vCPUs (AMD EPYC, Intel Xeon).", "r²SCAN+rVV10 force constants in VASP, 4 runs (97 to 100 atoms): 1,403 to 2,148 s each on 16 vCPUs (AMD EPYC, Intel Xeon).", "r²SCAN+rVV10 elastic constants in VASP, 6 runs (97 to 100 atoms): 1,696 to 3,983 s each on 16 vCPUs (AMD EPYC, Intel Xeon).", "HSE06 levels in VASP, 4 runs (97 to 100 atoms): 343 to 457 s each on 16 vCPUs (AMD EPYC).", "r²SCAN optical spectrum in VASP, 4 runs (97 to 100 atoms): 995 to 1,513 s each on 16 vCPUs (AMD EPYC, Intel Xeon).", "r²SCAN response to a field in VASP (again, by damped steps, as the Born charges had missed their sum rule), 3 runs (97 to 100 atoms): 6,866 to 11,798 s each on 16 vCPUs (AMD EPYC)."]}